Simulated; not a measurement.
{"formula": "Ca3SiO5", "space_group": "R3m", "property": "vacancy", "of": {"defect": "Ca vacancy", "charge": 0}, "method": {"name": "r²SCAN supercell, relaxed in a fixed cell", "program": "dft", "known_error": "In 25 pure metals the vacancy's energy was 0.3 eV from the measured one on average and up to 1.1 eV off, and five vacancies other than O's in compounds with a gap were 0.2 to 1.1 eV too low; no alloy or metallic compound was checked, and of magnetic compounds only two oxides, whose O vacancies were 0.3 and 0.9 eV too high."}, "notes": ["Those differ slightly, which adds to the error of any difference between the runs, and can by itself fail a check.", "Only the neutral defect was calculated, though in a crystal with a gap a charged one may cost less.", "An element's sites are numbered in the order in which the structure lists them.", "The remaining notes are on the crystal's structure and ground state.", "The gap in r²SCAN is typically 20 to 30% too narrow, by our tests."], "values": {"formation_energy_with_its_atom_put_in_its_element_eV": null, "element_as": null, "change_of_net_moment_muB": null}, "structure": {"cell": {"a": 7.118, "c": 25.142}, "sites": [["Ca", "9b", 0.1505, 0.8495, 0], ["Ca", "9b", 0.1663, 0.8337, 0.7769], ["Ca", "9b", 0.1828, 0.8172, 0.5547], ["Si", "3a", 0, 0, 0.2239], ["Si", "3a", 0, 0, 0.4379], ["Si", "3a", 0, 0, 0.6587], ["O", "3a", 0, 0, 0.059], ["O", "3a", 0, 0, 0.1595], ["O", "3a", 0, 0, 0.3721], ["O", "3a", 0, 0, 0.5928], ["O", "3a", 0, 0, 0.8294], ["O", "3a", 0, 0, 0.945], ["O", "9b", 0.1239, 0.8761, 0.6815], ["O", "9b", 0.125, 0.875, 0.4599], ["O", "9b", 0.208, 0.792, 0.9109]], "relaxed_in": "r²SCAN", "starting_structure": "a calculated one from the Materials Project"}, "ground_state": {"method": "r²SCAN", "program": "dft", "energy_above_hull_meV_per_atom": 52, "magnetic_order": "none"}, "notes_on_the_results": {"notes": ["Its energy isn't settled. The crystal itself has a lower form, into which the defect lets it relax. With the atom put back, the supercell of 108 atoms relaxes to 4 meV per atom under the crystal, or 0.48 eV in all. There O has moved furthest, by 1.64 Å, and to within 0.1 Å the space group is Cm. In a supercell of 108 atoms that repeats every 11.7 Å, the calculation gave 8.14 eV for the vacancy on Ca1, against fcc Ca (space group Fm-3m). That is after 0.68 eV was taken off, by an estimate, for electrons or holes that crowd the bands. The vacancy is set against the supercell relaxed without it, which lies 0.48 eV under the undistorted crystal. A lone vacancy's energy in this crystal may be very different, so nothing here counts as a value. A learned potential (PET-OMat) gave DFT its first guess. 12 further starting structures for DFT had a new bond between two of the vacancy's anions. Those gave no clearly lower form.", "The remaining notes are on the crystal's structure and ground state.", "Another structure of this formula, one from the Materials Project in space group P-1, lies 36 meV per atom below the crystal."]}, "run_times": {"this_property": ["The learned potential PET-OMat, relaxations of a supercell with a vacancy (107 atoms, 3 defect positions): 3.7 min on 16 vCPUs (Intel Xeon).", "r²SCAN relaxation in a fixed cell, 30 runs (4 k-points): from 34 s (107 atoms, 6 steps) to 2.9 min (107 atoms, spin-polarised, 12 steps) on 16 vCPUs (AMD EPYC), summing to 38 min.", "r²SCAN single point, 42 runs: from 22 s (107 atoms, 4 k-points) to 3.2 min (107 atoms, 3×3×3 k-mesh) on 16 vCPUs (AMD EPYC), summing to 36 min.", "r²SCAN single point, 2 runs (27 atoms): 8 s (16 k-points) and 28 s (108 k-points) on 4 vCPUs (AMD EPYC).", "r²SCAN single point, 6 runs (107 atoms, spin-polarised): from 1.9 min (4 k-points) to 9.2 min (3×3×3 k-mesh) on 16 vCPUs (AMD EPYC), summing to 21 min.", "Together these used 27 vCPU-hours.", "Its runs, timed or not, include those on the perfect crystal, but not any shared ones behind its element's energy."]}}